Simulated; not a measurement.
{"formula": "Ta10Nb3", "space_group": "P-1", "property": "relaxed structure and formation energy", "method": {"name": "r²SCAN", "program": "dft", "known_error": "On alloys and other crystals with few anions or none in our tests, it missed measured formation enthalpies by 0.05 eV per atom and volumes by 1.5% on average. Its competing phases and elements may have used any of our builds. Put on one zero, their energies agreed within 0.13 meV per atom in nine of ten, but about one magnetic run in fifty ended in another state."}, "notes": ["A learned potential took the relaxation's first steps, and DFT finished it. No distortion of lower symmetry was looked for, except any that an order of spins or orbitals brings, so the crystal may be unstable against one.", "The values with spin–orbit coupling rest on a further run, with no atom moved. All the others leave it out.", "The hull is built from a list of measured and predicted phases of these elements, in the same method. Most of those were relaxed by a learned potential and then loosely by DFT, which in a few left the potential's cell as it was.", "In our tests the cohesive energies of 22 transition metals missed by 0.4 eV per atom on average, and a compound carries its elements' errors in proportion.", "The states at the Fermi level are averaged over about 0.1 eV.", "A label such as Ta1 counts that element's sites, in the structure's order.", "The formation energy is relative to bcc Ta and bcc Nb.", "Our list of phases has no other structure of this formula, so none was compared."], "structure": {"cell": {"a": 5.472, "b": 5.479, "c": 8.105, "alpha": 104.29, "beta": 89.93, "gamma": 95.26}, "sites": [["Ta", "2i", 0.0754, 0.8465, 0.3083], ["Ta", "2i", 0.1547, 0.6908, 0.6143], ["Ta", "2i", 0.3133, 0.3828, 0.2292], ["Ta", "2i", 0.3852, 0.2294, 0.5359], ["Ta", "2i", 0.4567, 0.0838, 0.8467], ["Nb", "1a", 0, 0, 0], ["Nb", "2i", 0.2254, 0.5443, 0.9232]], "relaxed_in": "r²SCAN", "before_relaxation": {"source": "a guess, made by putting other elements into another crystal's structure, and relaxing or resizing it with learned potentials", "space_group": "P-1", "cell": {"a": 5.486, "b": 5.508, "c": 8.107, "alpha": 104.2, "beta": 90.11, "gamma": 95.23}, "sites": [["Ta", "2i", 0.077, 0.846, 0.3088], ["Ta", "2i", 0.1533, 0.6919, 0.6145], ["Ta", "2i", 0.3132, 0.3824, 0.2293], ["Ta", "2i", 0.3851, 0.2299, 0.5356], ["Ta", "2i", 0.4572, 0.0834, 0.8462], ["Nb", "1a", 0, 0, 0], ["Nb", "2i", 0.2268, 0.5434, 0.9229]]}}, "values": {"formation_energy_eV_per_atom": -0.003, "energy_above_hull_meV_per_atom": 5, "cohesive_energy_eV_per_atom": 7.61, "band_gap_eV": 0.0, "states_at_fermi_level_per_eV_per_atom": 1.25, "unenhanced_sommerfeld_coefficient_mJ_per_K2_per_mol_of_atoms": 2.95, "density_g_per_cm3": 14.79, "volume_Å3_per_atom": 18.04, "magnetic_order": "none", "formation_energy_with_spin_orbit_eV_per_atom": -0.005, "band_gap_with_spin_orbit_eV": 0.0, "states_at_fermi_level_with_spin_orbit_per_eV_per_atom": 1.27, "dimensions_of_bonding": 3, "is_polar": false, "nearest_neighbours_Å": {"Nb–Nb": 2.82, "Ta–Nb": 2.84, "Ta–Ta": 2.84}, "neighbours": {"Ta1": "11 Ta (6 at 2.85 to 2.89 and 5 at 3.26 to 3.31 Å) and 3 Nb (1 at 2.86, 1 at 2.87 and 1 at 3.29 Å)", "Ta2": "12 Ta (7 at 2.84 to 2.90 and 5 at 3.27 to 3.32 Å) and 2 Nb at 2.85 and 3.32 Å", "Ta3": "4 Nb (3 at 2.85 to 2.89 and 1 at 3.29 Å) and 10 Ta (5 at 2.85 to 2.90 and 5 at 3.26 to 3.32 Å)", "Ta4": "13 Ta (8 at 2.84 to 2.87 and 5 at 3.30 to 3.31 Å) and 1 Nb at 3.35 Å", "Ta5": "5 Nb (3 at 2.84 to 2.86 and 2 at 3.31 to 3.34 Å) and 9 Ta (5 at 2.86 to 2.91 and 4 at 3.26 to 3.31 Å)", "Nb1 and Nb2": "4 Nb (2 at 2.82 and 2 at 3.32 to 3.37 Å) and 10 Ta (6 at 2.84 to 2.89 and 4 at 3.29 to 3.35 Å)"}, "lowest_mixture_of_other_formulas": [{"formula": "Ta", "space_group": "P-42_1m", "share_of_atoms": 0.615, "formation_energy_eV_per_atom": -0.01, "lies_below_the_elements_reference": true, "structure_is_from": "the Materials Project"}, {"formula": "Ta2Nb3", "space_group": "C2/m", "share_of_atoms": 0.385, "formation_energy_eV_per_atom": -0.005, "structure_is_by_analogy": true}], "energy_above_that_mixture_meV_per_atom": 5}, "notes_on_the_results": {"notes": ["The relaxed crystal is itself among the listed phases, one built by analogy with a form of Ta₈Nb₃W₂.", "No lower state came from starting with parallel or opposed spins."]}, "run_times": {"relaxation_and_ground_state": ["The learned potential PET-MAD, first guess at the structure, which DFT may not use (13 atoms): 11 s on 4 vCPUs (AMD EPYC).", "r²SCAN single point (13 atoms, 48 k-points, spin-polarised): 31 s on 4 vCPUs (Intel Xeon).", "r²SCAN single point, 13 runs (13 atoms): from 8 s (160 k-points, light settings) to 26 s (400 k-points) on 16 vCPUs, summing to 4.1 min.", "r²SCAN relaxation, 2 runs (13 atoms, 5 steps): 16 s (196 k-points) and 38 s (400 k-points) on 16 vCPUs (AMD EPYC).", "r²SCAN single point with band energies (13 atoms, 196 k-points, bands at 484 k-points): 25 s on 16 vCPUs (AMD EPYC).", "r²SCAN single point with density of states (13 atoms, 90 k-points, 720-point k-mesh for the density of states): 21 s on 16 vCPUs (AMD EPYC).", "r²SCAN+SOC single point with density of states (13 atoms, 90 k-points, 720-point k-mesh for the density of states): 66 s on 16 vCPUs (AMD EPYC).", "Together these used 1.9 vCPU-hours."]}}